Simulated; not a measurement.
{"property": "binding of a point defect to a dislocation", "host": "ZnS", "host_structure": "zinc-blende", "dislocation": "30° Shockley partial", "burgers_vector": "1/6⟨112⟩, 2.20 Å long", "line": "⟨110⟩", "glide_plane": "{111}", "core": "S core", "form": "glide set, unreconstructed", "defect": "Sn in place of Zn", "series": ["Substitutes for Zn, and its vacancy, at the 30° Shockley partial (S core) in ZnS, by defect", "Sn in place of Zn at the dislocations of ZnS, by dislocation"], "definition": "The defect's energy in the perfect crystal less that at its best place found at the core, each over the same cell without it, so that a positive value means attraction. The defect is defined by the atoms added and removed, and may take any shape. The main value has the Fermi level at the middle of each method's own gap, and on each side the charge that HSE06 makes stable there, among those found. The cores' own bands keep their filling.", "cell": "A periodic cell of 576 atoms, 15.2 Å long along the line, has two straight dislocations of opposite sign, joined by a ribbon of intrinsic stacking fault. Each lies 18 Å from the nearest other, and the cell was strained to cancel its mean stress, except along the line. The two cores are chemically unlike, and can carry opposite charges, which shifts each one's electrostatic potential. One dislocation takes the defect.", "method": "Plane-wave PAW DFT in our DFT code, at 0 K, with no vibrations or spin–orbit coupling. Every run has a cutoff of 330 eV (the middle of its fade, and below the program's default for many elements) and Gaussian smearing of 0.01 eV. r²SCAN relaxed the structures, at its own lattice. The values in HSE06 and a dielectric-dependent r²SCAN hybrid (18.4% exact exchange, which is 1/ε∞ in r²SCAN) are single points on those. Each supercell's energy follows our DFT code's search for lower electronic states, magnetic ones included. The reference is a perfect supercell of 576 atoms with the same length along the line. Forces are under 0.02 eV/Å, at the k-point (¼, ¼, ¼). Charged cells have Kumagai and Oba's correction, with r²SCAN's static permittivity (a mean of 8.5), and the two cells are aligned by the potential at the atoms farthest from the cores. A charge counts only where our own test finds its carriers bound to the defect, and not spread through the cell or along a core. A carrier that only a hybrid's own relaxation would trap is missed.", "search": "At the core the learned potential PET-MAD made 56 relaxations, from unlike sites and from random leaps. At each charge of the main search another learned potential relaxed 36 starts. DFT relaxed 22 structures: the lowest of those and some sites picked for their strain or bonding, and at other charges its own lowest and some with a bond opened. The perfect crystal was searched likewise, with 9 in DFT.", "known_errors": "This kind of calculation missed its small check against measurements. In Si, r²SCAN binds neutral O 44% and neutral B 90% more strongly than measured, and neutral Au 53% more weakly, though measurements average over sites. A weaker check of sites, mostly against images of nitride alloys, passed with 9 of 10: in eight cases in GaN, AlN and diamond (four from one experiment) r²SCAN puts the solute on the observed side of the core, as its size alone would, and in GaN it picks the dislocation that gathers more Al, but not the one that gathers more Mg. Binding energies in other hosts, and the charge levels, are unchecked. In 15 repeats, a cell with 1.8 times the atoms changed r²SCAN's binding by 0.025 eV (3%) on average, and by up to 0.08 eV (20%) for a charged dopant in GaAs. In 5, a longer line changed it by 0.016 eV (1%) on average. In 29 random cases, two searches from different seeds, one twice as wide and neither with exchanges of atoms, gave main values within 0.05 eV in 25. For a vacancy and an interstitial in SiC they differed by 0.6 and 0.7 eV (19 and 66%). In 6 cases the energy at some charge differed by over 0.1 eV, so the other charges and the levels are less sure. On 67 bindings in 14 semiconductors, r²SCAN in VASP differed by 0.024 eV (2%) on average, and at most by 0.18 eV (43%), for Cu in InP. That leaves out five in which VASP ended in another spin state, and those in which it gave no value. In 58 tests of r²SCAN, PBEsol and RPBE on small cells, these settings gave forces within 0.5% of those at 600 eV with the default cores.", "doubts": ["A charged defect's binding here includes the electrostatic potential of a charged line, which depends on the distance to the other core, and in a real crystal on its screening.", "Some of these results are doubtful; see the notes after them."], "charge": {"at_the_core": 2, "in_the_perfect_crystal": 1}, "binding_energy_eV": {"r²SCAN": 1.65, "HSE06": 1.95, "dielectric-dependent r²SCAN hybrid": 1.88}, "agreement": "All find attraction. They span 0.30 eV, or 16% of their mean size.", "by_charge": {"+3": {"r²SCAN at the core": "4 S at 2.38–2.62 Å, 1.0 μB, but not stable while the clean core is neutral, so the core itself may hold these carriers", "r²SCAN in the perfect crystal": "not calculated"}, "+2": {"r²SCAN at the core": "5 S at 2.38–2.92 Å, 0.0 μB", "r²SCAN in the perfect crystal": "4 S at 2.42 Å, 0.0 μB", "binding_eV": {"r²SCAN": 1.94, "HSE06": 2.02}}, "+1": {"r²SCAN at the core": "5 S at 2.52–2.93 Å, 1.0 μB", "r²SCAN in the perfect crystal": "4 S at 2.57 Å, 1.0 μB", "binding_eV": {"r²SCAN": 1.32, "HSE06": 1.4}}, "0": {"r²SCAN at the core": "4 S at 2.62–2.86 Å, 0.0 μB", "r²SCAN in the perfect crystal": "4 S at 2.68–2.71 Å, 0.0 μB", "binding_eV": {"r²SCAN": 0.82, "HSE06": 0.81}}, "−2": {"r²SCAN at the core": "changes the other dislocation's bonds, probably by passing carriers to it", "r²SCAN in the perfect crystal": "leaves electrons in a band"}}, "charge_levels": {"about": "Transitions between the charges that count, in eV above the perfect crystal's valence edge, so with no shallow, hydrogen-like ones. HSE06 has only the charges that r²SCAN makes stable, or nearly so, in or near its gap, at the core or in the crystal. The core's are given only within the window in which the clean core stays neutral, as judged by the clean array's bands and by opening or forming a bond to trap two carriers, with like trials of one.", "r²SCAN": {"crystal's_gap": 2.71, "in_the_perfect_crystal": {"+2/+1": 1.06, "+1/0": 1.36}, "window": [0.99, 2.47], "at_the_core": {"+2/+1": 1.69, "+1/0": 1.85}, "binding_eV_with_the_Fermi_level_at_the_window's_ends": [1.94, 0.82]}, "HSE06": {"crystal's_gap": 3.38, "in_the_perfect_crystal": {"+2/+1": 1.62, "+1/0": 1.82}, "window": [1.42, 3.14], "at_the_core": {"+2/+1": 2.24, "+1/0": 2.4}, "binding_eV_with_the_Fermi_level_at_the_window's_ends": [2.02, 0.81]}}, "by_place": {"about": "r²SCAN's binding at each unlike place that it relaxed, with the charge 0 there and in the perfect crystal.", "columns": ["x from the core's middle (Å)", "y", "the clean site's volume (% over the crystal's)", "nearest atoms", "binding (eV)"], "rows": [[-2.5, 3.2, 1.0, "4 S at 2.62–2.86 Å", 0.82], [0.8, 3.6, 4.2, "4 S at 2.64–2.77 Å", 0.81], [2.0, 0.5, -0.4, "5 S at 2.58–2.99 Å", 0.72], [-1.3, 0.5, 0.0, "5 S at 2.58–2.98 Å", 0.7], [0.6, -2.0, -1.7, "4 S at 2.67–2.74 Å", 0.39], [9.1, -8.6, 0.0, "4 S at 2.68–2.71 Å", 0.02, "between the dislocations"]]}, "structures_in_r²SCAN": {"about": "Of the main states. Atoms are given in Å from the guest, with z along the line, and at the core y normal to {111}. The crystal's nearest neighbours are 2.33 Å apart. A Löwdin charge depends on its basis, and suits only a comparison of the two places.", "clean_core": {"period_ang": 3.81, "in_7.62_ang_of_line": {"rings_of_3_4_5_or_7_atoms": {}, "atoms_without_their_four_usual_neighbours": {"S bonded to 3 Zn": 2}}, "shortest_and_longest_bonds_ang": {"Zn–S": [2.24, 2.51]}, "least_and_greatest_bond_angle_deg": [86, 135]}, "at_the_core": {"ang_from_the_core's_middle": 2.0, "side": "away from the extra half-plane (stretched)", "clean_site's_Voronoi_volume_percent_over_the_crystal's": -0.4, "clean_site's_neighbours": {"S": 4}, "electron's_potential_energy_at_the_clean_site_over_the_far_atoms'_eV": 0.68, "nearest_atoms": "5 S at 2.38–2.92 Å", "ang_off_its_site": 0.8, "host_atoms_that_moved_over_0.3_bonds": 6, "Lowdin_charge_e": 0.88, "moment_added_to_the_cell_muB": 0.0, "charge_correction_eV": 0.36, "atoms": ["Sn 0.00 0.00 0.00", "S 1.76 -0.82 -1.39", "S -1.60 -0.73 1.61", "S 0.07 2.48 0.06", "S -1.41 -0.56 -2.21", "S 1.55 -0.64 2.39", "Zn -1.57 -3.05 1.31", "Zn 1.79 -3.10 -0.91", "S -0.43 -3.76 -0.61", "Zn -1.09 3.20 2.05", "Zn -1.15 3.26 -1.95", "Zn -3.70 0.25 1.52", "Zn 2.41 3.23 0.31", "Zn 3.84 0.18 -1.26", "Zn -0.18 0.15 -4.10", "Zn -1.50 -2.92 -2.49"]}, "in_the_perfect_crystal": {"nearest_atoms": "4 S at 2.57 Å", "ang_off_its_site": 0.01, "host_atoms_that_moved_over_0.3_bonds": 0, "Lowdin_charge_e": 0.6, "moment_added_to_the_cell_muB": 1.0, "guest's_Hirshfeld_moment_muB": 0.22, "charge_correction_eV": 0.09, "atoms": ["Sn 0.00 0.00 0.00", "S 1.22 -0.86 2.09", "S 1.22 -0.86 -2.09", "S -2.42 -0.87 0.00", "S 0.01 2.57 0.00", "Zn -0.02 0.01 -3.90", "Zn -0.02 0.01 3.90", "Zn -3.38 0.01 -1.98", "Zn -1.14 3.18 -1.98", "Zn -3.38 0.01 1.98", "Zn -1.14 3.18 1.98", "Zn 2.30 3.18 0.00", "Zn -2.23 -3.23 0.00", "Zn 3.42 0.01 -1.93", "Zn 1.13 -3.23 -1.93", "Zn 3.42 0.01 1.93", "Zn 1.13 -3.23 1.93"]}}, "notes_on_the_results": {"doubts": ["With the guest replaced by Zn again, the dislocation relaxed up to 0.07 eV below the clean cell in r²SCAN. In every method such a fall is taken off the binding of each state whose core has changed in that way, which for the main one is 0.07 eV in r²SCAN, 0.09 eV in HSE06 and 0.09 eV in the dielectric-dependent r²SCAN hybrid. A state that is only about halfway there is unsure by the whole fall, and a level includes any difference between its two charges' falls.", "Atoms over two bonds from the defect moved by up to 1.1 Å, so the core has shifted or been rebuilt, and the value holds for one defect in each 15 Å of line."]}, "run_times": ["r²SCAN relaxation of the host alone in the dipole's cell, with a search for lower electronic states, in our DFT code (576 atoms): 43 s on one H100.", "a search of a defect's sites and shapes, with the learned potential PET-MAD, 2 runs (576 atoms): 235 to 359 s each on 16 vCPUs (AMD EPYC 9755).", "r²SCAN relaxation of the defect in the dipole's cell, with a search for lower electronic states, in our DFT code, 22 runs (576 atoms): 42 to 345 s each on one H100.", "relaxations with a learned potential, and not DFT, 9 runs (576 atoms): 3 to 14 s each on one shared H100.", "r²SCAN relaxation of the host after the guest has left, in the dipole's cell, with a search for lower electronic states, in our DFT code, 7 runs (576 atoms): 41 to 47 s each on one H100.", "HSE06 single point of the defect in the dipole's cell, with a search for lower electronic states, in our DFT code, 5 runs (576 atoms): 86 to 96 s each on one H100.", "HSE06 single point of the host alone in the dipole's cell, with a search for lower electronic states, in our DFT code (576 atoms): 93 s on one H100.", "HSE06 single point of the host after the guest has left, in the dipole's cell, with a search for lower electronic states, in our DFT code (576 atoms): 89 s on one H100.", "r²SCAN relaxation of carriers that the clean core traps, in the dipole's cell, with a search for lower electronic states, in our DFT code, 7 runs (576 atoms): 48 to 412 s each on one H100.", "HSE06 single point of carriers that the clean core traps, in the dipole's cell, with a search for lower electronic states, in our DFT code, 3 runs (576 atoms): 89 to 92 s each on one H100.", "dielectric-dependent r²SCAN hybrid single point of the defect in the dipole's cell, with a search for lower electronic states, in our DFT code (576 atoms): 123 s on one H100.", "dielectric-dependent r²SCAN hybrid single point of the host alone in the dipole's cell, with a search for lower electronic states, in our DFT code (576 atoms): 127 s on one H100.", "dielectric-dependent r²SCAN hybrid single point of the host after the guest has left, in the dipole's cell, with a search for lower electronic states, in our DFT code (576 atoms): 125 s on one H100.", "r²SCAN relaxation of the host alone in the perfect supercell, with a search for lower electronic states, in our DFT code (576 atoms): 36 s on one H100.", "r²SCAN relaxation of the defect in the perfect supercell, with a search for lower electronic states, in our DFT code, 9 runs (576 atoms): 40 to 126 s each on one H100.", "HSE06 single point of the defect in the perfect supercell, with a search for lower electronic states, in our DFT code, 3 runs (576 atoms): 87 to 94 s each on one H100.", "HSE06 single point of the host alone in the perfect supercell, with a search for lower electronic states, in our DFT code (576 atoms): 92 s on one H100.", "dielectric-dependent r²SCAN hybrid single point of the defect in the perfect supercell, with a search for lower electronic states, in our DFT code (576 atoms): 130 s on one H100.", "dielectric-dependent r²SCAN hybrid single point of the host alone in the perfect supercell, with a search for lower electronic states, in our DFT code (576 atoms): 130 s on one H100."]}